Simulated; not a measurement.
{"formula": "ZnGeSe2", "space_group": "P3m1", "property": "Raman spectrum", "method": {"name": "harmonic modes at Γ, from force constants by displacements in r²SCAN+rVV10, and Born charges and Raman tensors by perturbation theory in r²SCAN, with Placzek's formula for a powder's areas at 532 nm and 300 K, off resonance", "program": "The DFT code, with our own scripts for the modes, their symmetries and their areas", "known_error": "In our tests on 40 insulators, half of 110 measured Raman lines were met within 1.4%, and nine in ten within 7%; the line of largest area was the one that is measured strongest in 8 of 10 crystals (whose spectra we took from memory), and no efficiency was set against a measured one."}, "notes": ["Strongest means of largest area. Widths aren't calculated, and a narrow line may stand taller.", "Only a few kinds of bond are examined in naming a mode's motion, so it may also stretch others.", "Stability away from Γ wasn't calculated.", "The remaining notes are on the crystal's structure and ground state.", "The gap in r²SCAN+rVV10 is typically 20 to 30% too narrow, by our tests."], "caution": "Some of these results are doubtful; see the notes after them.", "values": {"lines_allowed_by_symmetry": 6, "strongest_line_cm-1": 52, "strongest_line_percent_of_area": 69, "strongest_line_efficiency_1e-9_per_cm_per_sr": 30000, "total_efficiency_1e-9_per_cm_per_sr": 44000, "lines": [{"frequency_cm-1": 52, "symmetry": "E", "area_percent_of_strongest": 100, "kinetic_energy_and_motion": "Se 42%, Ge 34%, Zn 24%"}, {"frequency_cm-1": 127, "symmetry": "A1", "area_percent_of_strongest": 24, "kinetic_energy_and_motion": "Se 77%, Ge 21%"}, {"frequency_cm-1": 149, "symmetry": "E", "area_percent_of_strongest": 12, "kinetic_energy_and_motion": "Se 55%, Ge 41%"}, {"frequency_cm-1": 180, "symmetry": "A1", "area_percent_of_strongest": 1, "kinetic_energy_and_motion": "Zn 73%, Ge 21%; stretches Zn–Se"}, {"frequency_cm-1": 207, "symmetry": "E", "area_percent_of_strongest": 3, "kinetic_energy_and_motion": "Se 49%, Zn 49%; stretches Zn–Se"}, {"frequency_cm-1": 227, "symmetry": "A1", "area_percent_of_strongest": 5, "kinetic_energy_and_motion": "Se 64%, Ge 34%"}], "optical_modes_by_where_symmetry_allows_them": {"Raman and infrared": "3A1 + 3E"}, "mean_electronic_permittivity": 10.62}, "structure": {"cell": {"a": 3.956, "c": 6.824}, "sites": [["Zn", "1a", 0, 0, 0], ["Ge", "1b", "1/3", "2/3", 0.4452], ["Se", "1a", 0, 0, 0.6378], ["Se", "1c", "2/3", "1/3", 0.1261]], "relaxed_in": "r²SCAN+rVV10", "starting_structure": "a calculated one from the Alexandria database"}, "ground_state": {"method": "r²SCAN+rVV10", "program": "dft", "energy_above_hull_meV_per_atom": 82, "magnetic_order": "none"}, "notes_on_the_results": {"notes": ["For the three strongest lines, the sites with at least 15% of the kinetic energy are: Ge (34%), Se2 (26%), Zn (24%) and Se1 (16%) in the E line at 52 cm⁻¹; Se2 (70%) and Ge (21%) in the A1 line at 127 cm⁻¹; Se1 (55%) and Ge (41%) in the E line at 149 cm⁻¹. An element's sites are numbered in the structure's order.", "With a least direct gap of only 1.58 eV in r²SCAN+rVV10, the Raman strengths are rough, and in our test a gap of 1.2 eV gave ZnO the wrong strongest line. They grow fast as a gap narrows, so any error in the gap shows in them, and a laser of 2.33 eV that is near the real gap, or above it, gives other strengths, by resonance.", "Polar modes are given at their transverse frequencies, with only the Raman area that is scattered within about 15 cm⁻¹ of those. Their longitudinal and oblique waves scatter at other frequencies, up to 245 cm⁻¹, and are left out of the lines, the total and the shares."]}, "run_times": {"this_property": ["r²SCAN+rVV10 finite-difference Γ-point phonons with their ground state (4 atoms, 196 k-points): 15 s on 16 vCPUs (Intel Xeon).", "r²SCAN DFPT permittivity and Born charges with their ground state (4 atoms, 196 k-points, 600-point k-mesh for the density and further k-points of its own for the field's response): 63 s on 4 vCPUs (Intel Xeon).", "r²SCAN DFPT Raman tensors and χ⁽²⁾ with their ground state (4 atoms, 144 k-points, 1,008-point k-mesh for the density and further k-points of its own for the field's response): 1.7 min on 16 vCPUs (Intel Xeon).", "Together these used 36 vCPU-minutes."]}}